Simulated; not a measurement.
{"formula": "Ba2PdP2", "space_group": "C2/m", "property": "orbital make-up of the electronic states", "method": {"name": "r²SCAN+rVV10, with Löwdin's projections of the states", "program": "our DFT code", "known_error": "In our tests on 61 crystals, our DFT code and VASP agreed within 0.05 eV on a centre and 1 point on a share nine times in ten, but another choice of orbitals often changes a share by 10 to 60% of itself, and typically moves a centre by 0.1 eV, or by 0.3 for an early metal's d and 0.7 for a metal's p."}, "notes": ["Our DFT code projects the states on free atoms' orbitals, made orthogonal by Löwdin's method, and our own script averages over energy, so counts and shares are approximate.", "A shell's centre is the mean energy of the middle 80% of its filled states, over all its element's atoms, and its marks are the means around their 10% and 90% points. Its count includes its share of the bonds, so a formally empty shell has one too.", "Energies are from the Fermi level, and states are counted down to −12 eV, or −17 for Ba 5p and P 3p. A shell may have gaps between its marks, so its centre is a mean and needn't be a level. Weight in a distant band can pull a mark far out, and the centre too.", "Densities of states are of both spins, and are converged to about 5%, except beside narrow peaks and in dips. Those at the Fermi level are averaged over about 0.1 eV, so beside a steep edge they take in its tail.", "The rest of the states lies in shells that aren't named, such as most elements' outer s, or in no orbital, as between the atoms. Most metals' empty p shells aren't projected on, so their neighbours' counts and shares take in part of that weight.", "The empty d shell of Ba is projected on for the shares, and not for the counts.", "The d shell of Ba is wide enough to take in part of the neighbours' states, so its weight at the Fermi level can be too high.", "These states are calculated without spin–orbit coupling, which would split Ba 5p."], "values": {"filled_shells": {"Ba 5p": {"electrons_per_atom": 6.0, "centre_eV": -13.24, "lower_mark_eV": -13.9, "upper_mark_eV": -12.3}, "Pd 4d": {"electrons_per_atom": 9.4, "centre_eV": -3.02, "lower_mark_eV": -4.4, "upper_mark_eV": -1.3}, "P 3p": {"electrons_per_atom": 4.3, "centre_eV": -2.2, "lower_mark_eV": -5.5, "upper_mark_eV": -0.5}}, "states_at_the_fermi_level_per_eV_per_atom": 0.5, "mean_states_per_eV_per_atom_in_ranges_from_the_fermi_level": {"−1.5 to 0 eV": 0.79, "−0.3 to 0 eV": 0.5, "0 to 0.3 eV": 0.36, "0 to 1.5 eV": 0.27}, "shares_at_the_fermi_level_percent": {"P 3p": 50, "Pd 4d": 22, "Ba 5d": 21, "the rest": 6}, "states_at_the_fermi_level_per_eV_per_atom_of_its_element": {"Ba 5d": 0.27, "Pd 4d": 0.56, "P 3p": 0.63}}, "structure": {"cell": {"a": 11.837, "b": 4.18, "c": 11.245, "beta": 107.97}, "sites": [["Ba", "4i", 0.0871, 0, 0.4036], ["Ba", "4i", 0.2974, 0, 0.8585], ["Pd", "4i", 0.4317, 0, 0.1746], ["P", "4i", 0.0331, 0, 0.9165], ["P", "4i", 0.3511, 0, 0.3497]], "relaxed_in": "r²SCAN+rVV10", "starting_structure": "a calculated one from the Alexandria database"}, "ground_state": {"method": "r²SCAN+rVV10", "program": "our DFT code", "energy_above_hull_meV_per_atom": 58, "magnetic_order": "none"}, "notes_on_the_results": {"notes": ["Within 1.5 eV of the Fermi level the density of states, per eV and atom and averaged over about 0.1 eV, is highest (1.05) at −1.40 eV. It stays above half of that from −1.83 to −0.23 eV, which reaches beyond those 1.5 eV. Within 1.5 eV of the Fermi level it is lowest (0.060) at +0.65 eV."]}, "run_times": {"this_property": ["Our DFT code, r²SCAN+rVV10 single point with density of states, 2 runs (10 atoms, 9×9×9 k-mesh, 17×17×17 k-mesh for the density of states): 2.7 to 3.3 min each on 16 vCPUs (Intel Xeon).", "Of these, the runs added for the analysis of the shells (methods run: r²SCAN+rVV10) used 43 vCPU-minutes.", "Of these, the runs added for the analysis of the Fermi level (methods run: r²SCAN+rVV10) used 52 vCPU-minutes.", "A calculation may also rest on runs that weren't added for it."]}}